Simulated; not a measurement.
{"formula": "BaCoCr2O8", "space_group": "C2/m", "property": "orbital make-up of the electronic states", "method": {"name": "r²SCAN+U (U = 2.3 eV on Co and 1 eV on Cr), with Löwdin's projections of the states", "program": "our DFT code", "known_error": "In our tests on eleven compounds of Cr to Ni, VASP's U, which acts on other orbitals than our DFT code's, gave the d states 1 to 9 points more of the valence edge, in one made the lowest empty state another band's, and moved the d states' centre up by up to 0.4 eV and the anion's p down by up to 0.6 in the five where those were compared, while another choice of orbitals often changes a share by 10 to 60% of itself."}, "notes": ["Our DFT code projects the states on free atoms' orbitals, made orthogonal by Löwdin's method, and our own script averages over energy, so counts and shares are approximate.", "A shell's centre is the mean energy of the middle 80% of its filled states, over all its element's atoms, and its marks are the means around their 10% and 90% points. Its count includes its share of the bonds, so a formally empty shell has one too.", "What a shell has below the lowest energy that is counted, as in the 2s bands of N, O and F, is left out, so its count can be short.", "Energies are from the valence-band top, and states are counted down to −12 eV, or −17 for Ba 5p. A shell may have gaps between its marks, so its centre is a mean and needn't be a level. Weight in a distant band can pull a mark far out, and the centre too.", "The U lowers the filled states of the shell that it acts on and raises the empty ones, so these figures depend on its size.", "The shares of the highest filled and the lowest empty state are means over any states that are degenerate with them. Those within 0.3 eV can differ, since a flatter band nearby can outweigh that state.", "The rest of the states lies in shells that aren't named, such as most elements' outer s, or in no orbital, as between the atoms. Most metals' empty p shells aren't projected on, so their neighbours' counts and shares take in part of that weight.", "The empty d shell of Ba is projected on for the shares, and not for the counts.", "The d shell of Ba is wide enough to take in part of the neighbours' states, so its weight in the filled states can be too high.", "These states are calculated without spin–orbit coupling, which would split Ba 5p.", "The remaining notes are on the crystal's structure and ground state.", "In our tests on oxides, the gap in r²SCAN with a U missed measured ones by 0.5 eV on average, and was about as often too wide as too narrow.", "r²SCAN+U can choose the wrong magnetic order, or give one to a crystal that really has none.", "With a U, an order of the d orbitals can distort a crystal far more than it really does."], "caution": "The crystal's structure or ground state is in some doubt; see the notes after the results.", "structure": {"cell": {"a": 9.372, "b": 5.47, "c": 7.195, "beta": 90.48}, "sites": [["Ba", "2a", 0, 0, 0], ["Co", "2c", 0, 0, 0.5], ["Cr", "4i", 0.3352, 0, 0.2502], ["O", "4i", 0.1702, 0, 0.324], ["O", "4i", 0.3311, 0, 0.0237], ["O", "8j", 0.0802, 0.2526, 0.6807]], "relaxed_in": "r²SCAN+U (U = 2.3 eV on Co and 1 eV on Cr)", "starting_structure": "a calculated one from the Alexandria database"}, "values": {"filled_shells": {"Ba 5p": {"electrons_per_atom": 5.9, "centre_eV": -11.08, "lower_mark_eV": -11.2, "upper_mark_eV": -10.3}, "Co 3d": {"electrons_per_atom": 7.1, "centre_eV": -2.69, "lower_mark_eV": -5.7, "upper_mark_eV": -0.4}, "Cr 3d": {"electrons_per_atom": 3.9, "centre_eV": -4.52, "lower_mark_eV": -5.6, "upper_mark_eV": -3.1}, "O 2p": {"electrons_per_atom": 4.8, "centre_eV": -3.08, "lower_mark_eV": -5.3, "upper_mark_eV": -1.2}}, "shares_within_0.3_eV_of_the_valence_band_top_percent": {"Co 3d": 66, "O 2p": 31, "Cr 3d": 2, "Ba 5d": 1, "the rest": 1}, "shares_within_0.3_eV_of_the_conduction_band_bottom_percent": {"Cr 3d": 50, "O 2p": 29, "Co 3d": 15, "Ba 5d": 1, "the rest": 5}, "shares_of_the_highest_filled_state_percent": {"Co 3d": 64, "O 2p": 35, "the rest": 1}, "shares_of_the_lowest_empty_state_percent": {"Cr 3d": 52, "O 2p": 23, "Co 3d": 19, "Ba 5d": 3, "the rest": 3}, "other_spins_edge_below_the_valence_band_top_eV": 0.65, "other_spins_edge_above_the_conduction_band_bottom_eV": 0.33, "top_and_bottom_have_opposite_spins": false}, "ground_state": {"method": "r²SCAN+U", "program": "our DFT code", "energy_above_hull_meV_per_atom": 13, "magnetic_order": "ferromagnetic", "kind_of_order_is_decided_in_this_method": false}, "notes_on_the_results": {"notes": ["The highest energy at which Ba 5p holds most of the states is −10.98 eV, and the next band begins 4.80 eV above that.", "The remaining notes are on the crystal's structure and ground state.", "The crystal's structure is within 0.1 Å of space group P-3m1.", "The crystal's relaxation began in space group P-3m1 with 12 atoms in the primitive cell, and didn't keep that symmetry.", "The magnetic order is undecided, since the lowest states are too close to rank with confidence.", "The gap depends on the order: in r²SCAN+U and on the same k-points, another state, with opposed spins and no net moment, has a gap that is 0.08 eV wider.", "The electrons with a U may settle in several states, and this is the lowest that a search found in this cell."]}, "run_times": {"this_property": ["Our DFT code, r²SCAN+U single point with density of states, 2 runs (12 atoms, 144 k-points, 1,152-point k-mesh for the density of states, spin-polarised): 55 to 56 s each on 16 vCPUs (AMD EPYC).", "Of these, the runs added for the analysis of the shells (methods run: r²SCAN+U) used 15 vCPU-minutes.", "Of these, the runs added for the analysis of the band edges (methods run: r²SCAN+U) used 15 vCPU-minutes.", "A calculation may also rest on runs that weren't added for it."]}}